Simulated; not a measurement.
{"formula": "CaZn2MnF8", "space_group": "I-4", "property": "electric field gradients and quadrupole couplings", "method": {"name": "r²SCAN+U (U = 1.7 eV on Mn)", "program": "dft", "known_error": "In our tests on 74 crystals, none a known magnet or with a U, 83 quadrupole couplings lay typically 10% from the measured ones, but small ones can be far off, and in four salts with nearly degenerate d orbitals Fe's Mössbauer splittings were mostly 1.6 to 3 times too large."}, "notes": ["The gradients are for atoms at rest. Vzz is the tensor's principal value of largest size. A coupling is the size of eQVzz/h, for the isotope's tabulated quadrupole moment Q (Stone, IAEA, INDC(NDS)-0833, 2021). A site's number counts its element's sites in the structure's order.", "The gradients are those of the magnetic state, whose order, uneven filling of the orbitals or slight distortion can give a site a gradient or an asymmetry that the structure's symmetry forbids. Where it makes a site's atoms differ, the largest is given. An NQR line leaves out the hyperfine field of that order, which would split it.", "The remaining notes are on the crystal's structure and ground state.", "In our tests on five chlorides and bromides, the gap in r²SCAN with a U was up to 1.5 eV too narrow. We have tested no fluoride, whose gap may be several eV too narrow.", "r²SCAN+U can choose the wrong magnetic order, or give one to a crystal that really has none."], "caution": "The crystal's structure or ground state is in some doubt; see the notes after the results.", "values": {"sites": {"Ca": {"Vzz_1e21_V_per_m2": -0.46, "asymmetry": 0.0, "isotope": "43Ca", "quadrupole_coupling_size_MHz": 0.453, "highest_NQR_line_MHz": 0.097}, "Zn1": {"Vzz_1e21_V_per_m2": 2.44, "asymmetry": 0.0, "isotope": "67Zn", "quadrupole_coupling_size_MHz": 7.19, "highest_NQR_line_MHz": 2.16}, "Zn2": {"Vzz_1e21_V_per_m2": 4.15, "asymmetry": 0.0, "isotope": "67Zn", "quadrupole_coupling_size_MHz": 12.2, "highest_NQR_line_MHz": 3.67}, "Mn": {"Vzz_1e21_V_per_m2": 0.022, "asymmetry": 0.0, "Vzz_axis": "along c", "isotope": "55Mn", "quadrupole_coupling_size_MHz": 0.172, "highest_NQR_line_MHz": 0.052}, "F1": {"Vzz_1e21_V_per_m2": 6.45, "asymmetry": 0.36}, "F2": {"Vzz_1e21_V_per_m2": 6.5, "asymmetry": 0.51}}}, "structure": {"cell": {"a": 5.18, "c": 10.783}, "sites": [["Ca", "2a", 0, 0, 0], ["Zn", "2b", 0, 0, 0.5], ["Zn", "2c", 0, 0.5, 0.25], ["Mn", "2d", 0, 0.5, 0.75], ["F", "8g", 0.1806, 0.2619, 0.5928], ["F", "8g", 0.1931, 0.7624, 0.1627]], "relaxed_in": "r²SCAN+U (U = 1.7 eV on Mn)", "starting_structure": "a calculated one from the Alexandria database"}, "ground_state": {"method": "r²SCAN+U", "program": "dft", "energy_above_hull_meV_per_atom": 27, "magnetic_order": "ferromagnetic", "kind_of_order_is_decided_in_this_method": false}, "notes_on_the_results": {"notes": ["By Löwdin's projections, Mn's d orbitals hold 5.16 electrons, and dxy + dx²−y² − (dxz + dyz)/2 − dz² is 0.00, with z along the axis of Vzz. These counts move charge from anions to cations, so they compare only between sites with like neighbours, and to about 0.03 electron. A positive imbalance makes Vzz more positive, but uneven p orbitals, which aren't counted, often outweigh it.", "The remaining notes are on the crystal's structure and ground state.", "The magnetic order is undecided, since the lowest states are too close to rank with confidence.", "The gap depends on the order: in r²SCAN+U and on the same k-points, another state, with opposed spins and no net moment, has a gap that is 0.17 eV wider."]}, "run_times": {"this_property": ["r²SCAN+U single point with electric field gradients (12 atoms, 256 k-points, spin-polarised): 50 s on 4 vCPUs (AMD EPYC).", "r²SCAN+U single point (12 atoms, 256 k-points, spin-polarised): 72 s on 4 vCPUs (AMD EPYC).", "Together these used 8.1 vCPU-minutes."]}}